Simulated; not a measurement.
{"formula": "TiNb3N4", "space_group": "Pm-3m", "property": "surface energy and work function", "of": {"face": "(2 2 1)", "terminations": ["Nb2N2, with TiNbN2 at 0.73 Å beneath it as cut", "TiNbN2, with Nb2N2 at 0.73 Å beneath it as cut"]}, "method": {"name": "r²SCAN on a slab", "program": "dft", "known_error": "In our r²SCAN tests, work functions were 0.2 eV too low on average and up to 0.7 (37 faces of 16 crystals), and five elements' mean surface energies within 21% of measurement; compounds' are untested."}, "notes": ["The surface stress is rough: in our test on one face of a metal, it went from 0.8 to 1.9 N/m with the mesh and the thickness.", "The cut breaks 26.1 Nb–N (2.19 Å), 20.9 Nb–Nb (3.09 Å), 20.9 Ti–Nb (3.09 Å) and 8.7 Ti–N (2.19 Å) bonds per nm², for the two new faces together.", "The slab's two sides differ, so its energy and stress are their means, and any pair of numbers is in the order of the terminations.", "The slab is bare and stoichiometric. A learned potential (PET-OMat) chose its cut and starting positions, from which r²SCAN relaxed it, with its middle held. A reconstruction may have been missed, and no other thickness was tried."], "caution": "Some of these results are doubtful; see the notes after them.", "values": {"mean_surface_energy_J_per_m2": 2.39, "work_function_eV": [4.43, 4.41], "mean_tensile_surface_stress_averaged_over_directions_N_per_m": 0.2, "outer_atoms_move_out_from_slab_middle_A": [{"Nb": -0.28, "N": -0.2}, {"Ti": -0.32, "Nb": -0.29, "N": -0.22}]}, "structure": {"cell": {"a": 4.373}, "sites": [["Ti", "1a", 0, 0, 0], ["Nb", "3c", 0, 0.5, 0.5], ["N", "1b", 0.5, 0.5, 0.5], ["N", "3d", 0.5, 0, 0]], "relaxed_in": "r²SCAN", "starting_structure": "an ordered model of a disordered alloy, made by putting other elements into a structure from the Materials Project or the Crystallography Open Database and relaxing it with the learned potential PET-OMat", "slab": {"atoms": 64, "thickness_A": 11.7, "surface_cell": {"a": 6.18, "b": 9.78, "gamma": 71.6}}}, "ground_state": {"method": "r²SCAN", "program": "dft", "energy_above_hull_meV_per_atom": 178, "magnetic_order": "none"}, "notes_on_the_results": {"notes": ["Relaxed in a learned potential, the crystal itself gains a little by distorting, which may have lowered this surface energy by up to 0.18 J/m².", "Another cut of this face gives 2.24 J/m², as the mean of its two sides."]}, "run_times": {"this_property": ["The learned potential PET-OMat, first guess at the structure, which DFT may not use (8 atoms): 7 s on 4 vCPUs (AMD EPYC).", "The learned potential PET-OMat, screening and relaxations of candidate slabs, 4 runs (at most 112 atoms): from 37 s (1 face) to 51 s (7 faces) on 16 vCPUs (Intel Xeon), summing to 2.9 min.", "r²SCAN relaxation in a fixed cell, 5 runs (cell with vacuum): from 42 s (40 atoms, 36 k-points, 11 steps) to 4.3 min (64 atoms, 24 k-points, 8 steps) on 16 vCPUs, summing to 9.6 min.", "r²SCAN single point, 5 runs (cell with vacuum): from 27 s (40 atoms, 81 k-points) to 2.3 min (64 atoms, 81 k-points) on 16 vCPUs (AMD EPYC), summing to 7.0 min.", "r²SCAN single point, 4 runs (8 atoms): from 32 s (2,106 k-points) to 65 s (2,664 k-points) on 4 vCPUs (AMD EPYC), summing to 3.5 min.", "Together these used 5.4 vCPU-hours.", "These runs were for 5 cuts of its faces together."]}}